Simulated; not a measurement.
{"formula": "Sr2CaBN3", "space_group": "P4/mmm", "property": "quasiparticle band gap", "method": {"name": "G₀W₀ from r²SCAN, without phonons or spin–orbit coupling, but for the values that name the coupling", "program": "dft", "known_error": "In our tests on 44 semiconductors without heavy atoms, none an oxide, G₀W₀ from r²SCAN missed the measured band gap by 0.15 eV on average, and was more often too wide."}, "notes": ["For the gap with spin–orbit coupling, each band edge is moved as the coupling moves it in r²SCAN.", "The DFT code gives the quasiparticle levels, and our own scripts extrapolate them in plane waves and k-points and interpolate them onto a denser mesh of k-points."], "caution": "Some of these results are doubtful; see the notes after them.", "values": {"band_gap_eV": 2.02, "gap_type": "indirect, but nearly direct", "valence_top_at": "Z", "conduction_bottom_at": "Γ", "least_direct_gap_eV": 2.03, "least_direct_gap_at": "Γ", "numerical_error_eV": 0.06, "quasiparticle_weight_at_valence_top": 0.74, "quasiparticle_weight_at_conduction_bottom": 0.81, "gap_between_the_same_states_in_r²SCAN_eV": 1.24, "gap_between_the_same_states_with_bare_exchange_eV": 8.0, "band_gap_with_spin_orbit_eV": 2.01, "least_direct_gap_with_spin_orbit_eV": 2.02}, "structure": {"cell": {"a": 3.716, "c": 8.379}, "sites": [["Sr", "2g", 0, 0, 0.2849], ["Ca", "1c", 0.5, 0.5, 0], ["B", "1d", 0.5, 0.5, 0.5], ["N", "1a", 0, 0, 0], ["N", "2h", 0.5, 0.5, 0.3392]], "relaxed_in": "r²SCAN", "starting_structure": "a calculated one, made by putting other elements into a structure from the Materials Project or the Crystallography Open Database and relaxing it with the learned potential PET-OMat"}, "ground_state": {"method": "r²SCAN", "program": "dft", "energy_above_hull_meV_per_atom": 18, "band_gap_eV": 1.24, "magnetic_order": "none"}, "notes_on_the_results": {"notes": ["Other k-points, in another valley or along a flat band, lie so near an edge in energy that whether the gap is direct is too close to tell. Taken at face value, the valence band is 0.01 eV lower at Γ than at Z.", "On 144 k-points, with the screening and the empty bands cut off at 100 eV, G₀W₀'s gap is an unconverged 1.71 eV. Extrapolating the mesh, from 64 and 144 points, changes that by 0.00 eV. Extrapolating the basis, by runs with harder PAW files and cutoffs of up to 260 eV on a coarser mesh, and by a remainder that is fitted to higher cutoffs in small cells, changes it by +0.31 eV. The numerical error is about ±0.06 eV, mostly from the basis.", "Spin–orbit coupling changes r²SCAN's gap by under 0.02 eV."]}, "run_times": {"this_property": ["G₀W₀@r²SCAN quasiparticle energies with their ground state, 6 runs (7 atoms): from 12 s (16 k-points, 287 bands, 100 eV screening cutoff) to 2.4 min (16 k-points, 1,125 bands, 260 eV screening cutoff) on 4 vCPUs (Intel Xeon), summing to 5.1 min.", "r²SCAN single point with band energies (7 atoms, 72 k-points, bands at 26 k-points): 13 s on 4 vCPUs (Intel Xeon).", "r²SCAN+SOC single point with band energies (7 atoms, 72 k-points, with a search for the band edges over many further k-points): 7 s on 16 vCPUs (AMD EPYC).", "Together these used 23 vCPU-minutes."]}}